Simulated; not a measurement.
{"film": "amorphous In₂O₃", "guest": "Li", "method": "Plane-wave PAW DFT in our DFT code, at Γ, in fixed periodic cells with one added atom of the guest. Many starts were proposed by a learned potential, and r²SCAN found every structure here, with a cutoff of 330 eV, coarse grids and a held total spin. Energies are single points at those structures, with a free spin and the program's search for lower electronic states, in r²SCAN, r²SCAN+rVV10 and PBEsol at 570 eV, and in HSE06 and DD-PBE0 at 510 eV. (The cutoffs are smooth, and the program's warnings quote their upper ends, 10% higher.) Another method may prefer another site, spin or path than r²SCAN's. DD-PBE0 is PBE0 with 1/ε∞ of exact exchange, here 0.23. A full shell with a wide gap was tested for a magnetic state only in r²SCAN. There is no spin–orbit coupling, and no thermal or zero-point term. A cell's highest filled and lowest empty Kohn–Sham levels are given where they lie at the guest, shifted for its images, which can put them outside the gap.", "cells": "The film is modelled by 6 periodic cells, with no surface, which were chosen from 8 for a low energy and a wide gap. First the learned potential PET-MAD-S 1.6 quenched them from the melt at a median rate of about 60 K/ps, with springs to keep hot anions from pairing. r²SCAN, in an earlier build of our DFT code, then aged each by keeping whichever of over 100 local disturbances lowered it, and r²SCAN+rVV10 relaxed it to zero stress. This record uses 2 of them.", "check_against_measurements": "We found no measured energy of solution or charge level to check these against. Ten ions' bonds in silica, two silicate glasses and As₂Se₃ were a mean of 3.7% from those in X-ray absorption, and mostly too long, which missed our mark of 3%. The measured ions have compensating charges nearby, which these lack, and six are in a glass of another composition.", "known_errors": "Cells scatter by a median 0.14 eV, and in 10 trials another seed's first search moved the stablest energy by a mean of 0.15 eV (each about 6% of a typical one), and at worst by 0.65 eV. In cells four times as large, 9 energies at charge +1 moved by a mean of 0.02 eV (about 1%), 16 at +2 by 0.10 eV (2%), and 10 at higher charges by 0.25 eV (5%), and at worst by 0.53 eV. About a tenth of charged sites have a potential that is centred away from the guest, and can be further off. VASP's r²SCAN, at the same structures, differed from 21 energies of solution by a mean of 0.04 eV (1.5%). A search twice as hard found a site over 0.1 eV lower for 16 of 81 charges, and ended that much higher for 3. Real films have rarer and deeper sites, and other defects, than a few small cells do, and their density may differ.", "film_alone": {"atoms_in_a_cell": {"In": 42, "O": 63}, "density_g_per_cm3": 7.13, "r²SCAN_permittivity_at_Γ_as_a_median_of_three_cells": {"static": 15.25, "optical": 4.4}, "gap_at_Γ_eV": {"r²SCAN": 1.14, "r²SCAN+rVV10": 1.1, "PBEsol": 0.56, "HSE06": 2.1, "DD-PBE0": 2.64}}, "definitions": "An energy of solution is that of moving one atom from its own crystal (bcc Li, relaxed in each semilocal method on a dense mesh), or from the vacuum, to the lowest site found in a cell. Any electrons go to or from the middle of that method's gap. A real contact sets another Fermi level, and each eV higher adds the charge × 1 eV, so a negative energy needn't mean that the metal dissolves. A charge is the whole cell's, and needn't be the guest's oxidation state. Its images are corrected by Kumagai and Oba's scheme. Charges from 0 to +1 were tried. A learned potential relaxed over 100 starts in a cell, in its voids and its bonds, and at each charge r²SCAN relaxed the lowest few and some others. The guest replaces no atom, so a slow reaction with the film could end lower. A charge has values only if r²SCAN leaves no loose electron, hole or spin in the film in at least half of the cells, though the film's own bonds may take up or give a pair of electrons. A level under 0 or over the gap lies in a band. Two of the film's atoms count as bonded up to 0.33 Å over their covalent radii's sum, unless both are Si, Ge, B or P and they share two or more N, O or C neighbours. A bond is listed as broken or made only if their distance also changes by over 0.5 Å, and a metal's contacts with metals, Si or Ge aren't listed.", "stablest_charge_at_mid-gap": {"r²SCAN": "+1", "r²SCAN+rVV10": "+1", "PBEsol": "+1", "HSE06": "+1", "DD-PBE0": "+1"}, "its_mean_energy_of_solution_eV": {"from_its_crystal": {"r²SCAN": -3.46, "r²SCAN+rVV10": -3.54, "PBEsol": -3.47}, "from_the_free_atom": {"r²SCAN": -5.03, "r²SCAN+rVV10": -5.16, "PBEsol": -5.15, "HSE06": -5.24, "DD-PBE0": -5.23}}, "references'_moments_μB": {"the_free_atom": 1.0}, "methods_agree_on": {"the_sign_from_its_crystal": true, "the_sign_from_the_free_atom": true}, "by_charge": {"+1": {"mean_from_its_crystal_eV": {"r²SCAN": -3.46, "r²SCAN+rVV10": -3.54, "PBEsol": -3.47}, "mean_from_the_free_atom_eV": {"r²SCAN": -5.03, "r²SCAN+rVV10": -5.16, "PBEsol": -5.15, "HSE06": -5.24, "DD-PBE0": -5.23}, "r²SCAN_lowest_sites": {"cell 1": {"from_its_crystal_eV": -3.09, "charge_correction_in_that_eV": 0.07, "film's_bonds_changed": {"broken": {"In–O": 1}, "made": {"In–O": 1}}, "neighbours_Å": "O 1.76, O 1.82, O 1.87, O 1.99, In 2.50", "guest's_Bader_charge_e": 0.87, "cell's_moment_μB": 0, "atoms_within_3.6_Å_of_the_guest_xyz": "O -0.04 0.54 -1.68; O -1.40 0.69 0.93; O 1.55 0.43 0.94; O -0.89 -1.78 -0.08; In 0.24 -0.34 2.47; In -1.96 1.38 -0.99; In -0.36 -1.55 -2.14; In 2.45 -1.33 0.35; O 1.16 -2.18 1.86; O 1.37 -2.67 -1.04; O -2.46 -0.54 -2.01; In 1.42 1.54 -2.73; In -1.19 2.65 1.86"}, "cell 2": {"from_its_crystal_eV": -3.82, "charge_correction_in_that_eV": 0.09, "film's_bonds_changed": "none", "neighbours_Å": "O 1.89, O 1.98, O 1.99, O 2.07", "guest's_Bader_charge_e": 0.89, "cell's_moment_μB": 0, "atoms_within_3.6_Å_of_the_guest_xyz": "O 1.61 0.90 0.40; O -1.48 0.94 0.92; O 0.03 -1.78 0.88; O -0.02 -0.91 -1.86; In -1.99 -1.02 1.47; In 1.24 2.49 -0.93; In 0.93 -2.65 -0.98; O -0.50 2.11 -2.08; In 1.89 -1.46 1.93; In -2.24 2.05 -0.73; O -2.65 -1.66 -0.49; O 2.63 -1.90 -0.02; In 3.20 -0.19 -1.11; In 0.33 0.59 -3.37; In -2.03 -1.26 -2.50; O 2.21 1.26 -2.38"}}}}, "charges_with_no_value": {"0": "In r²SCAN an electron lies in the film, away from the guest, in most or all of the cells."}, "run_times": ["the guest's starting places, by geometry alone, 2 runs: 6 s each on 4 vCPUs (AMD EPYC).", "relaxations with a learned potential, and not DFT, 8 runs (106 atoms): 5 to 16 s each on one shared H100.", "relaxations at each charge, in r²SCAN at the searches' cutoff, in our DFT code, 2 runs (106 atoms): 383 to 919 s each on 8 vCPUs (AMD EPYC, Intel Xeon).", "single points in r²SCAN, then r²SCAN+rVV10, then PBEsol, with the search for lower states, in our DFT code, 4 runs (105 to 106 atoms): 98 to 514 s each on 8 vCPUs (AMD EPYC, Intel Xeon).", "single points in HSE06, then DD-PBE0, with the search for lower states, in our DFT code, 2 runs (105 atoms): 24 to 28 s each on one H200.", "single points in HSE06, then DD-PBE0, with the search for lower states, in our DFT code, 2 runs (106 atoms): 432 to 444 s each on 16 vCPUs (AMD EPYC).", "relaxations of the film with the guest taken out, in r²SCAN at the searches' cutoff, in our DFT code, 2 runs (105 atoms): 35 to 38 s each on 4 vCPUs (AMD EPYC).", "single points in r²SCAN, with the search for lower states, in our DFT code (105 atoms): 85 s on 8 vCPUs (Intel Xeon).", "the free atom in r²SCAN, in our DFT code (1 atoms): 29 s on 8 vCPUs (AMD EPYC).", "the free atom in r²SCAN+rVV10, in our DFT code (1 atoms): 35 s on 8 vCPUs (AMD EPYC).", "the free atom in PBEsol, in our DFT code (1 atoms): 17 s on 8 vCPUs (AMD EPYC).", "the free atom in HSE06, in our DFT code (1 atoms): 22 s on 8 vCPUs (AMD EPYC).", "the free atom in DD-PBE0, in our DFT code (1 atoms): 72 s on 8 vCPUs (Intel Xeon).", "the guest's own crystal, relaxed in r²SCAN, in our DFT code (1 atoms): 8 s on 8 vCPUs (AMD EPYC).", "the guest's own crystal, relaxed in r²SCAN+rVV10, in our DFT code (1 atoms): 10 s on 8 vCPUs (AMD EPYC).", "the guest's own crystal, relaxed in PBEsol, in our DFT code (1 atoms): 7 s on 8 vCPUs (AMD EPYC)."]}